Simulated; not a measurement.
{"formula": "Na2PtO3", "space_group": "C2/c", "property": "elastic stiffness", "method": {"name": "r²SCAN, from the stresses under strains of about 1% with the atoms relaxed, at 0 K", "program": "dft", "known_error": "In our tests of r²SCAN on semiconductors and insulators without moments, the bulk modulus was typically 6% from the measured one (167 crystals), and the shear modulus 4%, mostly too high (57)."}, "notes": ["The constants are the independent ones, in Voigt's notation, with x along a and y in the plane of a and b.", "The first three moduli are a polycrystal's, as Hill's means of Reuss's and Voigt's bounds, and they give the sound speeds and the Debye temperature. The hydrostatic bulk modulus is a single crystal's, in the limit of zero pressure. The minimum conductivity is Cahill's estimate of what vibrations alone would carry in the same solid fully disordered, at high temperature, and isn't the crystal's.", "An elastically stable crystal can still have unstable vibrations.", "The values leave out spin–orbit coupling.", "The remaining notes are on the crystal's structure and ground state.", "A real form can lie above another if it is made at high pressure or temperature. DFT can also misrank two forms, as r²SCAN puts rutile above anatase, and hcp Co above bcc.", "In our tests on compounds of Rh, Ir, Pd, Pt or Au with oxygen or a halogen, the gap in r²SCAN was typically 30 to 50% narrower than HSE06's, which may itself be too wide."], "values": {"bulk_modulus_GPa": 110, "shear_modulus_GPa": 60.6, "young_modulus_GPa": 154, "poisson_ratio": 0.27, "elastically_stable": true, "elastic_constants_GPa": {"C11": 223, "C12": 78.5, "C13": 64.0, "C22": 223, "C23": 64.0, "C33": 154, "C44": 56.8, "C55": 56.3, "C66": 72.2, "C15": 19.5, "C25": -18.0, "C35": 0.8, "C46": -18.3}, "density_g_per_cm3": 7.16, "hydrostatic_bulk_modulus_GPa": 108, "bulk_modulus_bounds_GPa": [108, 113], "shear_modulus_bounds_GPa": [57.9, 63.3], "universal_anisotropy_index": 0.51, "bulk_over_shear_modulus": 1.82, "young_moduli_along_x_y_z_GPa": [172, 173, 127], "linear_compressibilities_along_x_y_z_per_TPa": [2.37, 2.33, 4.54], "longitudinal_sound_speed_km_per_s": 5.17, "transverse_sound_speed_km_per_s": 2.91, "mean_sound_speed_km_per_s": 3.24, "debye_temperature_K": 431, "minimum_lattice_thermal_conductivity_W_per_m_K": 1.2}, "structure": {"cell": {"a": 5.432, "b": 9.411, "c": 10.655, "beta": 99.92}, "sites": [["Na", "4c", 0.25, 0.25, 0], ["Na", "4e", 0, 0.5848, 0.25], ["Na", "8f", 0.239, 0.4202, 0.4999], ["Pt", "4e", 0, 0.2506, 0.25], ["Pt", "4e", 0, 0.9176, 0.25], ["O", "8f", 0.1037, 0.0843, 0.1454], ["O", "8f", 0.1451, 0.2354, 0.6453], ["O", "8f", 0.1449, 0.4043, 0.1455]], "relaxed_in": "r²SCAN", "starting_structure": "a measured one from the Crystallography Open Database"}, "ground_state": {"method": "r²SCAN", "program": "dft", "energy_above_hull_meV_per_atom": 6, "magnetic_order": "none"}, "notes_on_the_results": {"notes": ["The remaining notes are on the crystal's structure and ground state.", "The crystal lies 6 meV per atom above another structure of this formula, a measured one (COD 1539411) in space group Fddd."]}, "run_times": {"this_property": ["r²SCAN relaxation in a fixed cell for the elastic constants, 3 runs (24 atoms, 75 k-points, 4 steps): 12 to 32 s each on 16 vCPUs, summing to 61 s.", "r²SCAN relaxation in a fixed cell for the elastic constants, 4 runs (24 atoms, 75 k-points): from 17 s (2 steps) to 38 s (4 steps) on 4 vCPUs, summing to 2.1 min.", "r²SCAN relaxation in a fixed cell for the elastic constants, 2 runs (24 atoms, 75 k-points, 4 steps): 3 to 4 s each on one H100 GPU.", "Together these used 25 vCPU-minutes and 7 s of an H100."]}}